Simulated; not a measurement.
{"formula": "NaPO3NH3", "space_group": "P6_3", "property": "point defect", "of": {"defect": "interstitial H"}, "method": {"name": "DD-RSH-CAM supercell at one k-point, with the atoms held where r²SCAN left them after a search in PBEsol, and corrected for its size", "program": "VASP 6.6.1, with our DFT code for the band gap and the permittivities, and pydefect 0.10.1 for the correction", "known_error": "Hydrogen's levels were 0.13 eV from measured ones on average in eight semiconductors, though in wide gaps it came out deep where a shallow state is also seen."}, "notes": ["At a charge of −1 this H may instead take a proton from one of the host's N–H bonds and form H₂, as it did in several other hosts in our runs in r²SCAN. The search can miss that form, and it may well be the lower one here. The energy at −1 would then be too high, and so would the level at which that charge sets in, perhaps by about 5% of the band gap.", "Charges from +1 to −1 were calculated, in a supercell of 108 atoms whose images lie 9.9 Å apart. There, at one mean-value k-point, away from Γ, VASP relaxed eleven defect structures with PBEsol, and then, with r²SCAN, the best at each charge that the defect held. A relaxation stops, often at its first step in the second functional, once it is predicted to gain under 4 meV more in the first or 8 meV in the second, and that gain is counted. One that runs out of steps may have up to 50 meV left. The size correction (after Kumagai and Oba) uses a static permittivity of 4.4 to 5.6 by axis.", "Only its likeliest places were calculated, so a lower one may have been missed. Only the nearest neighbours are listed, so longer bonds may be left out.", "In our tests on nine oxides of Zn, Cd or main-group metals, DD-RSH-CAM's gap was always wider than the measured one, by 0.7 eV on average. So this gap may be too wide, and levels may lie nearer one edge or both than is given.", "The remaining notes are on the crystal's structure and ground state.", "The gap in r²SCAN is typically 20 to 30% too narrow, by our tests."], "caution": "Some of these results are doubtful; see the notes after them.", "structure": {"cell": {"a": 5.743, "c": 5.995}, "sites": [["Na", "2a", 0, 0, 0], ["P", "2b", "1/3", "2/3", 0.1901], ["O", "6c", 0.1495, 0.3739, 0.2485], ["N", "2b", "1/3", "2/3", 0.8923], ["H", "6c", 0.1549, 0.6473, 0.8314]], "relaxed_in": "r²SCAN", "starting_structure": "a calculated one from the Materials Project"}, "values": {"host_band_gap_eV": 9.99, "stable_charges": [1, -1], "transition_levels": [{"charges": "+1/-1", "above_valence_band_eV": 6.32, "below_conduction_band_eV": 3.67}]}, "ground_state": {"method": "r²SCAN", "program": "our DFT code", "energy_above_hull_meV_per_atom": 0, "magnetic_order": "none"}, "notes_on_the_results": {"notes": ["VASP then ran DD-RSH-CAM on three of the defect's structures and on the perfect cell, with the atoms held. Those are the states that were stable in r²SCAN or might become so, and the hybrid hasn't tested any other charge. The valence-band top is the perfect cell's highest level, moved by r²SCAN's step from its k-point to the true top, and the gap of 10.0 eV is DD-RSH-CAM's by our DFT code. DD-RSH-CAM's share of exact exchange falls from 100% at short range to 42% at long range, which is the inverse of the crystal's electronic permittivity, and is half way between at 0.3 Å.", "As the Fermi level rises through the gap, the defect's charge goes from +1 to −1. (+1/−1) lies 6.32 eV above the valence-band top and 3.67 eV below the conduction-band bottom. It takes more than one electron at once (negative U), and there the charge 0 lies 0.97 eV higher.", "Counting from the valence-band top, the study from r²SCAN's energies, in HSE06's gap of 7.1 eV, has (+1/−1) at 4.10 eV. That puts (+1/−1) 2.96 eV below HSE06's conduction-band bottom.", "At a charge of +1, it has 1 O at 1.04 Å. At a charge of −1, it has 1 P at 1.42 Å.", "At a charge of −1, DD-RSH-CAM leaves a force of 0.7 eV/Å, net of any in the perfect cell, on an atom, so that state might gain up to some tenths of an eV by relaxing."]}, "run_times": {"this_property": ["Our DFT code, r²SCAN DFPT permittivity and Born charges with their ground state (18 atoms, 4×4×4 k-mesh, further k-points of its own for the field's response): 8 s on 16 vCPUs (AMD EPYC).", "Our DFT code, RPA@r²SCAN dielectric matrix at one q-point with its ground state (18 atoms, 2×2×2 k-mesh, 714 empty bands, 150 eV screening cutoff): 15 s on 16 vCPUs (AMD EPYC).", "Our DFT code, DD-RSH-CAM single point (18 atoms, 4×4×4 k-mesh): 46 s on 16 vCPUs (AMD EPYC).", "Our DFT code, r²SCAN single point (18 atoms, 4×4×4 k-mesh): 7 s on 4 vCPUs (AMD EPYC).", "Our DFT code, HSE06 single point (18 atoms, 4×4×4 k-mesh): 22 s on 16 vCPUs (AMD EPYC).", "Our DFT code, r²SCAN single point with band energies (18 atoms, 5×5×5 k-mesh, bands at 4 k-points): 12 s on 4 vCPUs (AMD EPYC).", "Our DFT code, r²SCAN DFPT Γ-point phonons, permittivity and Born charges with their ground state (18 atoms, 4×4×4 k-mesh, further k-points of its own for the field's response): 21 s on 16 vCPUs (AMD EPYC).", "pydefect, finite-size charge corrections, 13 runs: 2 to 3 s each on 4 vCPUs, summing to 32 s.", "Its runs, timed or not, include those on the perfect crystal, and the semilocal search for the defect's structures."]}}